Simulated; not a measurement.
{"formula": "LiBa2EuCu4O8", "space_group": "Amm2", "property": "magnetic ground state among collinear orders", "method": {"name": "r²SCAN", "program": "dft", "known_error": "On compounds whose moments are Eu's in our tests, it told rightly whether a magnet has a net moment or is an antiferromagnet in 40 of 65, gave a net moment to 25 of the 51 antiferromagnets, and gave moments to all 6 that have no magnetic order. Its competing phases and elements may have used any of our builds. Put on one zero, their energies agreed within 0.13 meV per atom in nine of ten, but about one magnetic run in fifty ended in another state."}, "notes": ["The moments are spins alone, and a site's is that within a sphere whose radius is about 0.4 of its atom's shortest bond.", "A label such as Cu1 counts that element's sites, in the structure's order.", "r²SCAN can make the volume of a compound of divalent Eu 5% too small. It also binds trivalent Eu too weakly, by about 0.6 eV for each Eu atom beyond its usual error, in our test against measurement. r²SCAN binds monovalent Cu in oxides too weakly against divalent Cu and the metal, by about 0.1 eV for each Cu atom in our test against measurement. So it makes Cu₂O unstable against CuO and Cu, though the real one is stable.", "r²SCAN can give a metal moments that are too large, or that the real one lacks, and can choose the wrong order."], "caution": "Some of these results are doubtful; see the notes after them.", "values": {"magnetic_order": "antiferromagnetic", "kind_of_order_is_decided_in_this_method": true, "net_moment_μB_per_formula_unit": 0.0, "site_moments_μB": {"Eu": [6.14, -6.14], "Cu1": [0.47, -0.47], "Cu3": [0.5, -0.5], "Cu2": [0.34, -0.34], "O4": [0.04, -0.04], "O3": [0.07, -0.07]}, "list_of_orders": [{"order": "the ground state's order (spins opposed in all of the Cu2–Cu3 pairs at 3.26 Å, all of the Cu1–Cu1 pairs at 3.86 Å, all of the Cu3–Cu3 pairs at 3.86 Å, all of the Cu2–Cu2 pairs at 3.86 Å, all of the Cu1–Cu1 pairs at 3.91 Å, all of the Eu–Eu pairs at 3.86 Å, half of the Cu3–Eu pairs at 3.19 Å and all of the Cu1–Eu pairs at 6.50 Å)", "energy_meV_per_magnetic_atom": -129}, {"order": "spins opposed in none of the Cu2–Cu3 pairs at 3.26 Å, all of the Cu1–Cu1 pairs at 3.86 Å, all of the Cu3–Cu3 pairs at 3.86 Å, all of the Cu2–Cu2 pairs at 3.86 Å, all of the Cu1–Cu1 pairs at 3.91 Å, all of the Eu–Eu pairs at 3.86 Å, half of the Cu3–Eu pairs at 3.19 Å and all of the Cu1–Eu pairs at 6.50 Å", "energy_meV_per_magnetic_atom": -128}, {"order": "spins opposed in none of the Cu2–Cu3 pairs at 3.26 Å, all of the Cu1–Cu1 pairs at 3.86 Å, all of the Cu3–Cu3 pairs at 3.86 Å, all of the Cu2–Cu2 pairs at 3.86 Å, all of the Cu1–Cu1 pairs at 3.91 Å, all of the Eu–Eu pairs at 3.86 Å, half of the Cu3–Eu pairs at 3.19 Å and none of the Cu1–Eu pairs at 6.50 Å", "energy_meV_per_magnetic_atom": -128}, {"order": "parallel spins (0.1 μB on Cu)", "energy_meV_per_magnetic_atom": 0}]}, "structure": {"cell": {"a": 3.911, "b": 3.864, "c": 28.47}, "sites": [["Li", "2a", 0, 0, 0], ["Ba", "2a", 0, 0, 0.2237], ["Ba", "2b", 0.5, 0, 0.4291], ["Eu", "2a", 0, 0, 0.0954], ["Cu", "2a", 0, 0, 0.8664], ["Cu", "2b", 0.5, 0, 0.5379], ["Cu", "2b", 0.5, 0, 0.6525], ["Cu", "2b", 0.5, 0, 0.7959], ["O", "2a", 0, 0, 0.5353], ["O", "2a", 0, 0, 0.6445], ["O", "2a", 0, 0, 0.8004], ["O", "2a", 0, 0, 0.9333], ["O", "2b", 0.5, 0, 0.0359], ["O", "2b", 0.5, 0, 0.1445], ["O", "2b", 0.5, 0, 0.7319], ["O", "2b", 0.5, 0, 0.8618]], "relaxed_in": "r²SCAN", "starting_structure": "a calculated one from the Materials Project"}, "ground_state": {"method": "r²SCAN", "program": "dft", "energy_above_hull_meV_per_atom": 40}, "notes_on_the_results": {"notes": ["By their coarse meshes of k-points, the list's energies can be several meV off.", "The crystal's relaxation began in space group P1 with 16 atoms in the primitive cell, and ended within 0.03 Å of the higher symmetry of space group Amm2.", "Its Eu has a moment of about 6 μB, which marks it as trivalent, or nearly so. The real trivalent ion has no moment in its ground state, since its orbital moment, which is left out here, cancels its spin. r²SCAN also puts its one empty majority-spin 4f level at or just above the Fermi level, which closes any real gap or makes it far too narrow.", "Spins are opposed in all of the Eu–Eu pairs at 3.86 Å and in all at 3.91 Å. The spins form alternating (111) layers, 2.7 Å apart. The pairs of Cu spins that O bridges at over 140° are Cu–O–Cu at 3.86 Å (167 to 177°) and 3.91 Å (167 to 176°), all opposed.", "This is the lowest state found from 17 collinear starts. The list's distances and energies, per Eu, are from rougher runs with fewer k-points, on the structure relaxed from parallel spins. With the two compared states relaxed and with the full k-points, this state lies 135 meV per Eu below parallel spins. The list leaves out further states, from −51 up.", "r²SCAN puts europium's filled 4f states too high, which often closes a gap. In that functional the crystal's electrons nearly fill whole bands, so the real one may well be a semiconductor."]}}